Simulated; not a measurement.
{"formula": "CoGa3", "space_group": "P4_2/mnm", "property": "relaxed structure and ground state", "method": {"name": "PBEsol", "program": "VASP 6.6.1", "in_general": "The crystal is relaxed with density functional theory in VASP, a plane-wave PAW code, using PBEsol, a GGA functional, with spin. DFT starts from a learned potential's guess (PET-MAD or PET-OMat) where that lies near the starting structure, and from the starting structure too where the guess goes far. A few collinear magnetic orders are tried wherever a moment survives, and the relaxation keeps the starting symmetry unless such an order lowers it. All this is at 0 K, for perfectly ordered crystals, without zero-point energy, spin–orbit coupling, a Hubbard U or long-range dispersion forces. VASP gives the energies, forces and stresses, and our own optimiser moves the atoms and the cell, with the stress corrected for the finite cutoff."}, "structure": {"cell": {"a": 6.173, "c": 6.366}, "sites": [["Co", "4f", 0.1538, 0.1538, 0], ["Ga", "4c", 0, 0.5, 0], ["Ga", "8j", 0.3477, 0.3477, 0.2556]], "relaxed_in": "PBEsol", "starting_structure": "a measured one from the Crystallography Open Database", "before_relaxation": {"space_group": "P4_2/mnm", "cell": {"a": 6.23, "c": 6.431}, "sites": [["Co", "4f", 0.1538, 0.1538, 0], ["Ga", "4c", 0, 0.5, 0], ["Ga", "8j", 0.348, 0.348, 0.2546]]}}, "values": {"volume_Å3_per_atom": 15.16, "density_g_per_cm3": 7.34, "formation_energy_eV_per_atom": -0.299, "band_gap_eV": 0.0, "magnetic_order": "none"}, "measured": ["Measured at an unlisted temperature: a = 6.230 Å and c = 6.431 Å (Journal of Solid State Chemistry 164, 100, 2002; COD 1536084). The relaxed volume is 2.8% smaller. In the measured cell, the relaxed fractional coordinates put every atom within 0.01 Å of its measured place."], "notes_on_the_results": {"notes": ["Relaxed CoGa₃: space group P4_2/mnm, 16 atoms in the primitive cell, 15.16 Å³ per atom, 7.34 g/cm³", "Neighbours: Co has 8 Ga (2 at 2.34, 2 at 2.35 and 4 at 2.45 Å) and 1 Co at 2.68 Å. Ga1 has 2 Co at 2.34 Å (180° apart) and 8 Ga (4 at 2.81 and 4 at 2.85 Å). Ga2 has 3 Co (1 at 2.35 and 2 at 2.45 Å) and 5 Ga (1 at 2.66, 2 at 2.81 and 2 at 2.85 Å).", "Formation energy: −0.299 eV per atom, from ferromagnetic hcp Co (space group P6_3/mmc) and α-Ga (space group Cmce).", "Magnetism: no moments. No lower state came from starting with parallel or opposed spins.", "Band gap (PBEsol): none, as the valence and conduction bands overlap, by at least 0.69 eV. The density of states at the Fermi level, averaged over about 0.1 eV, is 0.21 per eV per atom."]}, "run_times": {"this_calculation": ["VASP, PBEsol single point, 11 runs: from 40 s (16 atoms, 3×3×3 k-mesh, spin-polarised, light settings) to 8.4 min (32 atoms, 48 k-points, spin-polarised, light settings) on 32 vCPUs, summing to 30 min.", "The learned potential PET-OMat, finite-difference Hessian to precondition DFT's relaxation (16 atoms): 10 s on 4 vCPUs (AMD EPYC).", "VASP, PBEsol relaxation (16 atoms, 5×5×5 k-mesh, 5 steps): 3.5 min on 32 vCPUs (Intel Xeon).", "VASP, PBEsol single point with band energies (16 atoms, 192 k-points, bands at 241 k-points): 8.8 min on 32 vCPUs (AMD EPYC).", "Together these used 22 vCPU-hours."]}}